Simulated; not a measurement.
{"formula": "Ga2O3", "space_group": "Pbcn", "property": "electric field gradients and quadrupole couplings", "method": {"name": "r²SCAN", "program": "dft", "known_error": "In our tests on 74 crystals, 83 quadrupole couplings of various elements lay typically 10% from the measured ones, and within 25% four times in five, though small ones can be far off."}, "notes": ["The gradients are for atoms at rest. Vzz is the tensor's principal value of largest size. A coupling is the size of eQVzz/h, for the isotope's tabulated quadrupole moment Q (Stone, IAEA, INDC(NDS)-0833, 2021). A site's number counts its element's sites in the structure's order.", "The remaining notes are on the crystal's structure and ground state.", "The gap in r²SCAN is typically 20 to 30% too narrow, by our tests."], "caution": "Some of these results are doubtful; see the notes after them.", "values": {"sites": {"Ga": {"Vzz_1e21_V_per_m2": 3.59, "asymmetry": 0.83, "Vzz_axis": "at 65° to its shortest bond (to O)", "isotope": "69Ga", "quadrupole_coupling_size_MHz": 14.8, "highest_NQR_line_MHz": 8.23}, "O1": {"Vzz_1e21_V_per_m2": -3.25, "asymmetry": 0.17, "isotope": "17O", "quadrupole_coupling_size_MHz": 2.01, "highest_NQR_line_MHz": 0.601}, "O2": {"Vzz_1e21_V_per_m2": -5.43, "asymmetry": 0.08, "isotope": "17O", "quadrupole_coupling_size_MHz": 3.36, "highest_NQR_line_MHz": 1.01}}}, "measured": ["Measured on Ga2O3 (C2/m): quadrupole coupling 17.4 MHz (for Ga, for ⁶⁹Ga at the four-coordinate site, the larger coupling, by solid-state NMR, on a powder)."], "structure": {"cell": {"a": 7.35, "b": 4.996, "c": 5.11}, "sites": [["Ga", "8d", 0.1138, 0.2473, 0.0286], ["O", "4c", 0, 0.9526, 0.25], ["O", "8d", 0.1537, 0.3925, 0.3972]], "relaxed_in": "r²SCAN", "starting_structure": "a calculated one from the Materials Cloud three-dimensional crystals database, as copied in the data set Massive Atomic Diversity"}, "ground_state": {"method": "r²SCAN", "program": "dft", "energy_above_hull_meV_per_atom": 77, "magnetic_order": "none"}, "notes_on_the_results": {"notes": ["By Löwdin's projections, Ga's p orbital along the axis of Vzz holds 0.40 electrons, and the two across it 0.43 each on average. These counts move charge from anions to cations, so they compare only between sites with like neighbours, and to about 0.03 electron. So small an imbalance says little about the gradient.", "Where the asymmetry is near 1, Vzz's sign and axis say little.", "The remaining notes are on the crystal's structure and ground state.", "The crystal lies 77 meV per atom above another structure of this formula, a measured one (COD 2004987) in space group C2/m."]}, "run_times": {"this_property": ["r²SCAN single point with electric field gradients (20 atoms, 192 k-points): 8 s on 4 vCPUs (AMD EPYC).", "r²SCAN single point (20 atoms, 192 k-points): 13 s on 4 vCPUs (AMD EPYC).", "Together these used 84 vCPU-seconds."]}}